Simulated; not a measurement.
{"formula": "Y2SiO4S", "space_group": "Pbcm", "property": "electric field gradients and quadrupole couplings", "method": {"name": "r²SCAN", "program": "dft", "known_error": "In our tests on 74 crystals, 83 quadrupole couplings of various elements lay typically 10% from the measured ones, and within 25% four times in five, though small ones can be far off."}, "notes": ["The gradients are for atoms at rest. Vzz is the tensor's principal value of largest size. A coupling is the size of eQVzz/h, for the isotope's tabulated quadrupole moment Q (Stone, IAEA, INDC(NDS)-0833, 2021). A site's number counts its element's sites in the structure's order.", "The remaining notes are on the crystal's structure and ground state.", "The gap in r²SCAN is typically 20 to 30% too narrow, by our tests."], "structure": {"cell": {"a": 6.061, "b": 6.916, "c": 10.669}, "sites": [["Y", "4c", 0.1141, 0.25, 0], ["Y", "4d", 0.348, 0.529, 0.25], ["Si", "4c", 0.6192, 0.25, 0], ["O", "8e", 0.2184, 0.5679, 0.0289], ["O", "8e", 0.4575, 0.2383, 0.6218], ["S", "4d", 0.0353, 0.8278, 0.25]], "relaxed_in": "r²SCAN", "starting_structure": "a guess, made by putting other elements into another crystal's structure, and relaxing or resizing it with learned potentials"}, "values": {"sites": {"Y1": {"Vzz_1e21_V_per_m2": 8.37, "asymmetry": 0.3}, "Y2": {"Vzz_1e21_V_per_m2": 6.26, "asymmetry": 0.77}, "Si": {"Vzz_1e21_V_per_m2": 1.96, "asymmetry": 0.09}, "O1": {"Vzz_1e21_V_per_m2": 4.12, "asymmetry": 0.16, "Vzz_axis": "towards a neighbouring Si", "isotope": "17O", "quadrupole_coupling_size_MHz": 2.55, "highest_NQR_line_MHz": 0.762}, "O2": {"Vzz_1e21_V_per_m2": 3.17, "asymmetry": 0.08, "Vzz_axis": "towards a neighbouring Si", "isotope": "17O", "quadrupole_coupling_size_MHz": 1.96, "highest_NQR_line_MHz": 0.588}, "S": {"Vzz_1e21_V_per_m2": -3.79, "asymmetry": 0.04, "isotope": "33S", "quadrupole_coupling_size_MHz": 6.37, "highest_NQR_line_MHz": 3.19}}}, "ground_state": {"method": "r²SCAN", "program": "dft", "energy_above_hull_meV_per_atom": 0, "magnetic_order": "none"}, "notes_on_the_results": {"notes": ["By Löwdin's projections, O1's p orbital along the axis of Vzz holds 1.64 electrons, and the two across it 1.74 each on average; O2's p orbital along the axis of Vzz holds 1.65 electrons, and the two across it 1.73 each on average. These counts move charge from anions to cations, so they compare only between sites with like neighbours, and to about 0.03 electron. In our tests an imbalance of under 0.2 electron followed the gradient poorly."]}, "run_times": {"this_property": ["r²SCAN single point with electric field gradients (32 atoms, 90 k-points): 8 s on 16 vCPUs (AMD EPYC).", "r²SCAN single point (32 atoms, 90 k-points): 15 s on 16 vCPUs (AMD EPYC).", "Together these used 6.1 vCPU-minutes."]}}